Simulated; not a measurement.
{"formula": "Au5ZnSn", "space_group": "P4/mmm", "property": "electric field gradients and quadrupole couplings", "method": {"name": "r²SCAN", "program": "dft", "known_error": "In our tests on 74 crystals, 83 quadrupole couplings of various elements lay typically 10% from the measured ones, and within 25% four times in five, though small ones can be far off."}, "notes": ["Spin–orbit coupling is left out, which can move the gradients at and beside Au and Sn. In our tests it moved some heavy elements' by next to nothing, and Bi's in Bi₂Se₃ by over half."], "caution": "Some of these results are doubtful; see the notes after them.", "values": {"sites": null}, "structure": {"cell": {"a": 4.292, "c": 7.125}, "sites": [["Au", "1a", 0, 0, 0], ["Au", "4i", 0, 0.5, 0.2918], ["Zn", "1d", 0.5, 0.5, 0.5], ["Sn", "1c", 0.5, 0.5, 0]], "relaxed_in": "r²SCAN", "starting_structure": "a calculated one from the Alexandria database"}, "ground_state": {"method": "r²SCAN", "program": "dft", "energy_above_hull_meV_per_atom": 109, "magnetic_order": "none"}, "notes_on_the_results": {"notes": ["The gradients are for atoms at rest. Vzz is the tensor's principal value of largest size, in 10²¹ V/m², and η its asymmetry. C_Q is the size of eQVzz/h, for ¹⁹⁷Au, which has spin 3/2 and Q = +547 mb (Stone, IAEA, INDC(NDS)-0833, 2021). A site's number counts its element's sites in the structure's order. None is given as a value, since a gradient at Au didn't settle.", "At Au1, Vzz = −7.92 along c and η = 0, so ¹⁹⁷Au has C_Q = 105 MHz and its NQR line at 52.4 MHz.", "The gradient at Au2 didn't settle, since its Vzz of about +0.89 changes by 0.30 on a coarser mesh of k-points.", "By Löwdin's projections, Au1's d orbitals hold 9.76 electrons, and dxy + dx²−y² − (dxz + dyz)/2 − dz² is −0.04, with z along the axis of Vzz. These counts move charge from anions to cations, so they compare only between sites with like neighbours, and to about 0.03 electron. A positive imbalance makes Vzz more positive, but uneven p orbitals, which aren't counted, often outweigh it.", "Vzz at other sites: Zn +2.46, Sn +0.30. Vzz at Sn is unsure, since it changes much with the k-points.", "At another element's site that isn't called unsure, a coarser mesh of k-points may change the gradient by up to a quarter, or by 0.04 × 10²¹ V/m² where it is small."]}, "run_times": {"this_property": ["r²SCAN single point with electric field gradients (7 atoms, 3,072 k-points, 800 eV cutoff): 33 s on 16 vCPUs (AMD EPYC).", "r²SCAN single point with electric field gradients (7 atoms, 1,440 k-points, 800 eV cutoff): 53 s on 4 vCPUs (AMD EPYC).", "r²SCAN single point (7 atoms, 640 k-points): 18 s on 4 vCPUs (AMD EPYC).", "Together these used 14 vCPU-minutes."]}}